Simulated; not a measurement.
{"formula": "Ca2Pd3Si5", "space_group": "Ibam", "property": "plasma frequency and Fermi velocity", "method": {"name": "r²SCAN", "program": "The DFT code and BoltzTraP2 26.3.1", "known_error": "In our tests on 28 metals, its plasma frequencies missed the measured ones by 13% in the median and were mostly too high, most of all in the magnets Fe and FeSn, at 1.7 and 2.6 times the measured."}, "notes": ["BoltzTraP2 interpolated the bands from 832 irreducible k-points. The sums over the Fermi surface are at 300 K, without spin–orbit coupling. The plasma frequency is Drude's, unscreened. All electrons are taken to have one mean free path λ, which isn't calculated. Correlations that make electrons heavier are left out."], "values": {"plasma_frequency_eV": 3.51, "rms_fermi_velocity_1e5_m_per_s": 5.16, "resistivity_times_mean_free_path_1e-16_ohm_m2": 22.2, "lowest_plasma_frequency_eV": 2.96, "highest_plasma_frequency_eV": 3.76, "resistivity_times_mean_free_path_along_best_axis_1e-16_ohm_m2": 19.6, "resistivity_times_mean_free_path_along_worst_axis_1e-16_ohm_m2": 28.4}, "structure": {"cell": {"a": 10.047, "b": 11.812, "c": 5.805}, "sites": [["Ca", "8j", 0.2347, 0.3714, 0], ["Pd", "4a", 0, 0, 0.25], ["Pd", "8j", 0.1123, 0.6376, 0], ["Si", "4b", 0.5, 0, 0.25], ["Si", "8g", 0, 0.2248, 0.25], ["Si", "8j", 0.15, 0.1133, 0]], "relaxed_in": "r²SCAN", "starting_structure": "a calculated one from the Open Quantum Materials Database"}, "ground_state": {"method": "r²SCAN", "program": "dft", "energy_above_hull_meV_per_atom": 9, "magnetic_order": "none"}, "notes_on_the_results": {"notes": ["The plasma frequency is 3.76 eV along b, 3.74 along c and 2.96 along a, with a root mean square of 3.51. On their own k-mesh, these sums have 0.30 states per eV and atom at the Fermi level.", "The resistivity times λ is 19.6 × 10⁻¹⁶ Ω m² along c, 20.5 along b and 28.4 along a, with a harmonic mean of 22.2."]}, "run_times": {"this_property": ["r²SCAN single point with band energies, 7 runs (20 atoms, 144 k-points): from 12 s (bands at 51 k-points) to 54 s (bands at 832 k-points) on 16 vCPUs (AMD EPYC), summing to 4.2 min.", "BoltzTraP2, band interpolation and Boltzmann transport, 4 runs (20 atoms): from 3 s (8 bands, 51 irreducible k-points) to 6 s (7 bands, 832 irreducible k-points) on 4 vCPUs (Intel Xeon), summing to 16 s.", "Together these used 69 vCPU-minutes."]}}